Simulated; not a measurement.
{"formula": "CuGaSe2", "space_group": "I-42d", "property": "point defect", "of": {"defect": "N on Se's site"}, "method": {"name": "r²SCAN supercell at one k-point, searched from several starting structures in PBEsol, corrected for its size, and set against HSE06's band edges, with the energies of the states that are stable or nearly so from a larger supercell of 128 atoms", "program": "VASP 6.6.1, with our DFT code for the band edges and the permittivity, and pydefect 0.10.1 for the correction", "known_error": "Twenty-four acceptors' levels were 0.26 eV from measured ones on average, and mostly too deep; formation energies were 0.5 eV off for Schottky and Frenkel pairs, nearly all in halides, and a like calculation of neutral oxygen vacancies was 0.8 eV off; those tests had no larger supercell, with which 21 acceptors' error fell from 0.22 to 0.16 eV."}, "notes": ["Charges from +1 to −1 were calculated, in a supercell of 48 atoms whose images lie 10.5 Å apart. There, at one mean-value k-point, away from Γ, VASP relaxed 14 defect structures with PBEsol, and then, with r²SCAN, the best at each charge that the defect held. A relaxation stops, often at its first step in the second functional, once it is predicted to gain under 4 meV more in the first or 8 meV in the second, and that gain is counted. One that runs out of steps may have up to 50 meV left. The size correction (after Kumagai and Oba) uses a static permittivity of 11.7 to 12.5 by axis.", "N₂ is taken as no richer than at 1000 K and 1 bar, and all else is at 0 K.", "Only the nearest neighbours are listed, so longer bonds may be left out.", "The remaining notes are on the crystal's structure and ground state.", "r²SCAN puts Cu's and Ag's filled d levels too high, so such a compound's gap is typically 0.6 to 1.1 eV too narrow, and can close."], "caution": "Some of these results are doubtful; see the notes after them.", "values": {"host_band_gap_eV": 1.35, "stable_charges": [0, -1], "transition_levels": [{"charges": "0/-1", "above_valence_band_eV": 0.05, "below_conduction_band_eV": 1.3, "kind": "shallow acceptor"}], "formation_energy_with_fermi_level_at_valence_band_top_eV": {"0": 2.52, "-1": 2.57}, "formation_energy_with_fermi_level_in_mid_gap_eV": 1.89, "growth_for_these_energies": {"favours_the_defect": "most", "chemical_potentials_from_elements_at_0_K_eV": {"N": -1.03, "Se": -0.91}, "in_equilibrium_with": ["elemental Cu", "N₂ gas at 1000 K and 1 bar", "solid GaSe from the Materials Project"]}}, "structure": {"cell": {"a": 5.608, "c": 11.099}, "sites": [["Cu", "4a", 0, 0, 0], ["Ga", "4b", 0, 0, 0.5], ["Se", "8d", 0.2464, 0.25, 0.125]], "relaxed_in": "r²SCAN", "starting_structure": "a measured one from the Crystallography Open Database"}, "ground_state": {"method": "r²SCAN", "program": "our DFT code", "energy_above_hull_meV_per_atom": 0, "magnetic_order": "none"}, "notes_on_the_results": {"notes": ["Aligned by the mean electrostatic potential, HSE06's valence-band top lies 0.58 eV below r²SCAN's, and its conduction-band bottom 0.21 eV above r²SCAN's, whose gap is 0.56 eV with the supercell's settings. Unless it is said below, a deep level stays put while those edges move, so its depth changes by that edge's shift.", "With r²SCAN, VASP also relaxed the states that are stable or nearly so in a larger supercell, of 128 atoms whose images lie 15.8 Å apart, and corrected them likewise. That changed their energies by −0.01 eV at −1. The results include those changes, while the structures and any other state's energy are the first cell's. Counting from the valence-band top, the first cell alone gave (0/−1) shallow, about 0.048 eV from the valence-band top by a hydrogen-like model.", "The level (0/−1) is shallow: no deeper state of its hole was found by a search that began in PBEsol, and a hydrogen-like model with a calculated band mass of 0.51 free-electron masses binds it by roughly 0.048 eV.", "At a charge of −1, it has 2 Ga at 1.91 Å and 2 Cu at 1.97 Å, where Se had 2 Cu at 2.41 Å and 2 Ga at 2.43 Å.", "With the Fermi level at the valence-band top, the formation energy is 4.10 eV at a charge of +1. By these runs that charge is never stable, and in a larger cell the defect may not keep it."]}, "run_times": {"this_property": ["Our DFT code, r²SCAN single point (8 atoms, 75 k-points): 12 s on 4 vCPUs (Intel Xeon).", "Our DFT code, HSE06 single point with band energies (8 atoms, 5×5×5 k-mesh, bands at 1 k-point): 2.5 min on 16 vCPUs (Intel Xeon).", "Our DFT code, r²SCAN single point with band energies (8 atoms, 5×5×5 k-mesh, bands at 4 k-points): 17 s on 4 vCPUs (Intel Xeon).", "Our DFT code, r²SCAN DFPT Γ-point phonons, permittivity and Born charges with their ground state (8 atoms, 245 k-points, 245-point k-mesh for the density and further k-points of its own for the field's response): 2.4 min on 16 vCPUs (Intel Xeon).", "pydefect, finite-size charge corrections, 14 runs: 1 to 3 s each on 4 vCPUs, summing to 27 s.", "Its runs, timed or not, include those on the perfect crystal, and any on an element, but not those behind its hull of competing phases."]}}